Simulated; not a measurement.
{"material": "Pnma Ni₂Ge(101) on R-3m SrSn₂As₂(0001)", "family": "joints between two conductors", "design": {"substrate": "SrSn2As2", "film": "Ni2Ge", "fit": 1}, "method": "One abrupt interface between two stoichiometric slabs in vacuum, at 0 K, with the film strained to the substrate. Indices are on the axes of each space group's standard setting. Each crystal was relaxed beforehand in r²SCAN+rVV10 in VASP. The learned potential PET-MAD ranked its faces and endings, and with D3 chose the arrangement, and but for magnetic metals and some other magnets set the film's thinning and inner displacements and each slab's far face, which DFT holds as they are. r²SCAN+rVV10 in our DFT code (PAW, 480 eV, dipole correction) relaxed up to 6 Å on each side of the interface, and the same atoms of each slab alone, for up to three pairs of endings. The values are those of the pair with the highest work of separation less the cost of its two cuts, which is the potential's less what the bare slabs gain in DFT.", "check_against_measurements": {"summary": "The works were compared with published values for 30 pairs. The 6 pairs of solid elements, whose values rest on estimated surface energies, were 0.27 J/m² off (root mean square), but the 24 of a metal on a carbide, nitride or boride, mostly measured as liquid drops and then raised by 28% (the median by which the solid metals' calculated surface energies exceed their liquids' measured surface tensions), were 1.3 J/m² too high on average, and their differences hardly beat predicting none (1.15 against 1.26 J/m²). The work functions of 41 faces, nearly all of elements, were 0.31 eV off, and 0.11 eV too low on average. Works between other compounds, and the distance, are unchecked. About a fifth of the library was added after this comparison: most of its magnets, ordered alloys and semimetals, every crystal of over 24 atoms, and those with Pr, Nd or a noble gas.", "properties": {"work of separation": {"bar": "missed, with an error in a change of 1.18 J/m², against a bar of 0.45 and 1.44 for predicting no change", "least_change_taken_as_resolved": "1.45 J/m²"}, "contact potential": {"bar": "missed, with an error in a change of 0.41 eV, against a bar of 0.30 and 0.82 for predicting no change", "least_change_taken_as_resolved": "0.45 eV"}}}, "warnings": ["Nothing tests how far the two crystals would react in time, or whether this interface could be grown. Other faces, endings or oxygen contents can give very different values."], "caution": "Some of these results are doubtful; see the notes after them.", "substrate": {"formula": "SrSn2As2", "space_group": "R-3m", "lattice_lengths_A": [4.23, 4.23, 26.685], "face": "(0001)", "cells_in_the_ending": 1, "outer_planes_before_relaxing": "Sn, As at 1.4 Å", "on_the_relaxed_bare_face": "each element's outermost atom lies at a depth of 0.0 Å for Sn, 1.4 Å for As and 3.4 Å for Sr", "bare_work_function_eV": 3.77}, "film": {"formula": "Ni2Ge", "space_group": "Pnma", "lattice_lengths_A": [5.055, 3.787, 7.165], "face": "(101)", "cells_in_the_ending": 1, "outer_planes_before_relaxing": "NiGe, Ni₂Ge at 0.8 Å, Ni at 1.2 Å, NiGe at 2.3 Å", "on_the_relaxed_bare_face": "each element's outermost atom lies at a depth of 0.0 Å for Ge and 0.4 Å for Ni", "note": "The lattice lengths are the unstrained crystal's, and the bare levels the strained film's.", "bare_work_function_eV": 4.94}, "fit": "2 cells of Ni₂Ge(101) on 4 of SrSn₂As₂(0001), with [010] along [10-10], in 62.0 Å² and 112 atoms; the film is strained by −3.3% and −3.5% in the plane and +5.2% along its normal", "values": {"work_of_separation_J_per_m2": 1.25, "shortest_distance_across_A": 2.48, "contact_potential_eV": 1.17}, "standard_errors": {"contact_potential_eV": 0.22}, "definitions": {"work_of_separation_J_per_m2": "The energy to part the interface into two relaxed slabs, with the film still strained.", "shortest_distance_across_A": "The shortest distance between an atom of the substrate and one of the film.", "contact_potential_eV": "The film's work function less the substrate's, on the bare faces that join.", "standard_errors": "Rough allowances for tied endings, a field in a slab, charge in r²SCAN's bands or a semimetal's gap on the k-mesh. They aren't statistical, and leave out the method's own error."}, "search": ["the learned potential PET-MAD, with D3's dispersion, relaxed 32 placings of 2 pairs of endings, and has a work of separation of 1.35 J/m² for this one", "SrSn₂As₂ ends, before relaxing and in one cell of its face, in Sn, As at 1.4 Å", "Ni₂Ge ends, before relaxing and in one cell of its face, in NiGe, Ni₂Ge at 0.8 Å, Ni at 1.2 Å, NiGe at 2.3 Å"], "other_endings": ["in the same DFT with Ni₂Ge ending in NiGe, Ni₂ at 0.5 Å, NiGe at 1.1 Å, NiGe at 2.1 Å, which ranks 0.11 J/m² behind: contact potential +1.07 eV and work of separation 1.38 J/m², with a bare work function of 4.84 eV for Ni₂Ge and Ni–Sn nearest across (its joined cell's furthest atom, of Ni, moved 0.69 Å)"], "bonding": "shortest distance across 2.48 Å (Ni–Sn, the film's atom first); contacts within 1.17 times their covalent radii and 0.7 Å of both atoms' shortest: Ni–Sn 16.1 per nm² at 2.48–3.03 Å", "structure": {"cell_A": [[0.0, 7.326, 0.0], [-8.46, 0.0, 0.0], [0.0, 0.0, 43.2]], "symbols": "Sn As Sr As Sn Sn As Sr As Sn Sn As Sr As Sn Sn As Sr As Sn Sn As Sr As Sn Sn As Sr As Sn Sn As Sr As Sn Sn As Sr As Sn Ge Ni Ni Ni Ge Ni Ni Ge Ni Ni Ni Ge Ge Ni Ni Ni Ge Ni Ni Ge Ni Ni Ni Ge Ge Ni Ni Ni Ge Ni Ni Ge Ni Ni Ni Ge Ge Ni Ni Ni Ge Ni Ni Ge Ni Ni Ni Ge Ge Ni Ni Ni Ge Ni Ni Ge Ni Ni Ni Ge Ge Ni Ni Ni Ge Ni Ni Ge Ni Ni Ni Ge", "substrate_atoms": 40, "positions_from_the_learned_potential_A": [[-4.23, 2.44, 6.88], [-4.23, 0.0, 8.27], [-2.12, 1.22, 10.2], [-4.23, 2.44, 12.17], [-2.11, 3.66, 13.53], [-2.11, 1.22, 15.77], [-4.23, 2.44, 17.12], [-4.27, 0.01, 19.11], [-2.16, 1.23, 20.92], [-5.39, 2.5, 23.15], [-6.35, 6.11, 6.88], [-6.34, 3.67, 8.27], [-4.23, 4.89, 10.2], [-6.34, 6.11, 12.17], [-4.23, 7.33, 13.53], [-4.23, 4.88, 15.77], [-6.34, 6.11, 17.12], [-6.29, 3.65, 19.09], [-4.23, 4.94, 21.19], [-6.18, 6.18, 22.68], [-0.0, 2.44, 6.88], [-0.0, 0.0, 8.27], [-6.35, 1.22, 10.2], [-8.46, 2.44, 12.17], [-6.34, 3.66, 13.53], [-6.34, 1.22, 15.77], [-8.46, 2.44, 17.12], [-0.03, 7.3, 19.02], [-6.52, 1.17, 21.1], [-0.24, 2.48, 22.32], [-2.12, 6.11, 6.88], [-2.12, 3.67, 8.27], [-0.0, 4.89, 10.2], [-2.11, 6.11, 12.17], [-0.0, 7.33, 13.53], [-8.46, 4.88, 15.77], [-2.11, 6.11, 17.12], [-2.12, 3.68, 19.09], [-8.33, 4.85, 21.07], [-1.99, 6.18, 22.08], [-5.75, 2.48, 36.32], [-7.42, 4.31, 35.93], [-3.52, 2.48, 35.49], [-1.66, 4.31, 35.62], [-0.38, 2.48, 35.8], [-5.22, 4.31, 34.96], [-6.91, 2.47, 34.18], [-3.17, 4.31, 33.91], [-1.75, 2.48, 33.74], [-0.04, 4.31, 33.63], [-4.52, 2.48, 33.09], [-6.23, 4.31, 32.85], [-0.13, 2.47, 32.08], [-1.85, 4.31, 31.83], [-6.31, 2.47, 31.26], [-4.47, 4.31, 31.3], [-3.11, 2.48, 31.08], [-7.98, 4.3, 30.72], [-1.12, 2.47, 29.88], [-5.99, 4.3, 29.5], [-4.62, 2.47, 29.31], [-2.79, 4.31, 29.34], [-7.25, 2.47, 28.75], [-0.5, 4.3, 28.52], [-2.84, 2.46, 27.8], [-4.61, 4.27, 27.49], [-0.55, 2.47, 26.92], [-7.26, 4.31, 26.92], [-5.95, 2.47, 26.57], [-2.21, 4.3, 26.51], [-3.82, 2.48, 25.68], [-0.3, 4.36, 25.1], [-7.45, 2.51, 24.71], [-5.53, 4.32, 24.97], [-1.61, 2.48, 24.55], [-3.2, 4.3, 24.31], [-5.75, 6.14, 36.32], [-7.42, 0.64, 35.93], [-3.52, 6.14, 35.49], [-1.66, 0.65, 35.62], [-0.38, 6.14, 35.8], [-5.22, 0.64, 34.96], [-6.91, 6.14, 34.18], [-3.17, 0.65, 33.91], [-1.75, 6.14, 33.74], [-0.04, 0.64, 33.63], [-4.52, 6.14, 33.09], [-6.23, 0.64, 32.85], [-0.13, 6.14, 32.08], [-1.85, 0.64, 31.83], [-6.31, 6.14, 31.26], [-4.47, 0.65, 31.3], [-3.11, 6.14, 31.08], [-7.98, 0.64, 30.72], [-1.12, 6.13, 29.88], [-5.99, 0.64, 29.5], [-4.63, 6.14, 29.28], [-2.79, 0.63, 29.36], [-7.28, 6.13, 28.78], [-0.5, 0.64, 28.52], [-2.86, 6.15, 27.78], [-4.61, 0.67, 27.49], [-0.57, 6.14, 26.91], [-7.25, 0.63, 26.93], [-5.89, 6.13, 26.7], [-2.21, 0.65, 26.45], [-3.86, 6.12, 25.66], [-0.25, 0.62, 25.06], [-7.35, 6.13, 24.88], [-5.54, 0.6, 24.96], [-1.67, 6.18, 24.55], [-3.28, 0.65, 24.28]], "relaxed_positions_A": [[-4.23, 2.44, 6.88], [-4.23, 0.0, 8.27], [-2.12, 1.22, 10.2], [-4.23, 2.44, 12.17], [-2.11, 3.66, 13.53], [-2.11, 1.22, 15.77], [-4.23, 2.44, 17.12], [-4.27, 0.02, 19.08], [-2.2, 1.23, 20.96], [-5.46, 2.46, 23.22], [-6.35, 6.11, 6.88], [-6.34, 3.67, 8.27], [-4.23, 4.89, 10.2], [-6.34, 6.11, 12.17], [-4.23, 7.33, 13.53], [-4.23, 4.88, 15.77], [-6.34, 6.11, 17.12], [-6.3, 3.66, 19.09], [-4.26, 4.99, 21.14], [-6.24, 6.13, 22.65], [-0.0, 2.44, 6.88], [-0.0, 0.0, 8.27], [-6.35, 1.22, 10.2], [-8.46, 2.44, 12.17], [-6.34, 3.66, 13.53], [-6.34, 1.22, 15.77], [-8.46, 2.44, 17.12], [-0.04, 7.31, 19.06], [-6.53, 1.19, 21.11], [-0.27, 2.45, 22.35], [-2.12, 6.11, 6.88], [-2.12, 3.67, 8.27], [-0.0, 4.89, 10.2], [-2.11, 6.11, 12.17], [0.0, 7.33, 13.53], [-8.46, 4.88, 15.77], [-2.11, 6.11, 17.12], [-2.14, 3.67, 19.11], [-8.37, 4.83, 21.05], [-2.02, 6.16, 22.1], [-5.7, 2.47, 36.34], [-7.37, 4.3, 35.96], [-3.47, 2.47, 35.52], [-1.6, 4.3, 35.65], [-0.33, 2.47, 35.82], [-5.16, 4.3, 34.98], [-6.86, 2.47, 34.21], [-3.12, 4.3, 33.94], [-1.69, 2.47, 33.77], [0.01, 4.3, 33.65], [-4.46, 2.47, 33.12], [-6.18, 4.3, 32.87], [-0.08, 2.46, 32.1], [-1.8, 4.3, 31.86], [-6.25, 2.47, 31.28], [-4.42, 4.3, 31.33], [-3.06, 2.47, 31.1], [-7.93, 4.3, 30.75], [-1.07, 2.46, 29.91], [-5.94, 4.29, 29.55], [-4.56, 2.46, 29.35], [-2.71, 4.3, 29.34], [-7.16, 2.46, 28.73], [-0.43, 4.29, 28.55], [-2.84, 2.45, 27.82], [-4.62, 4.27, 27.52], [-0.56, 2.46, 26.97], [-7.25, 4.29, 26.91], [-5.91, 2.46, 26.59], [-2.2, 4.3, 26.54], [-3.8, 2.46, 25.72], [-0.29, 4.35, 25.13], [-7.46, 2.49, 24.78], [-5.51, 4.31, 24.95], [-1.6, 2.47, 24.59], [-3.21, 4.28, 24.35], [-5.7, 6.13, 36.34], [-7.37, 0.64, 35.96], [-3.47, 6.13, 35.52], [-1.6, 0.64, 35.65], [-0.33, 6.13, 35.82], [-5.16, 0.64, 34.98], [-6.86, 6.13, 34.21], [-3.12, 0.64, 33.94], [-1.69, 6.13, 33.77], [0.01, 0.63, 33.65], [-4.46, 6.13, 33.12], [-6.18, 0.63, 32.87], [-0.08, 6.13, 32.1], [-1.8, 0.64, 31.86], [-6.25, 6.13, 31.28], [-4.42, 0.64, 31.33], [-3.06, 6.13, 31.1], [-7.93, 0.63, 30.75], [-1.07, 6.12, 29.91], [-5.94, 0.63, 29.55], [-4.57, 6.12, 29.33], [-2.71, 0.63, 29.36], [-7.17, 6.12, 28.76], [-0.43, 0.63, 28.55], [-2.85, 6.14, 27.8], [-4.61, 0.64, 27.51], [-0.57, 6.13, 26.97], [-7.25, 0.63, 26.9], [-5.89, 6.12, 26.66], [-2.19, 0.63, 26.47], [-3.84, 6.1, 25.71], [-0.25, 0.6, 25.08], [-7.36, 6.12, 24.86], [-5.51, 0.6, 24.98], [-1.66, 6.15, 24.56], [-3.27, 0.62, 24.33]], "largest_force_eV_per_A": 0.015}, "notes_on_the_results": {"warnings": ["SrSn₂As₂ has few states at its Fermi level, which its faces, strain or doping can therefore move, and it's calculated without spin–orbit coupling. On this k-mesh its slab shows a gap of 0.44 eV, within which that level is unsure, and the standard errors allow half of it.", "The joined cell has rearranged, moving an atom of Sn in SrSn₂As₂ by 1.5 Å, and another search could end elsewhere."]}, "run_times": ["structure search with the learned potential PET-MAD and D3 (112 atoms): 228 s on 16 vCPUs (AMD EPYC).", "r²SCAN+rVV10 relaxation of a slab in our DFT code, 5 runs (40 to 112 atoms): 40 to 423 s each on 16 vCPUs (Intel Xeon).", "r²SCAN+rVV10 single point of a slab in our DFT code, 2 runs (112 atoms): 691 to 837 s each on 60 vCPUs (Intel Xeon).", "r²SCAN+rVV10 single point of a slab in our DFT code, 3 runs (40 to 72 atoms): 94 to 670 s each on 16 vCPUs (Intel Xeon)."]}